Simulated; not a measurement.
{"material": "amorphous SiO₂/largely crystalline HfO₂ with an oxide layer of 50% Mg and 50% U", "family": "dipole layers between amorphous silica and largely crystalline hafnia", "design": {"dopant": "U", "codopant": "Mg", "share": 50}, "added_cations_1e14_per_cm2": {"Mg": 3.63, "U": 3.63}, "method": "Learned potentials made this structure. NEP89 quenched the two films, and PET-MAD relaxed them, and then, with every mass set to 25 u, melted the middle of the stack at 5000 K, held it at 3200 K for 4.5 ps, cooled it to 1400 K in 9 ps and then to 100 K, and relaxed it. r²SCAN at 500 eV (PAW, Γ point, dipole correction) then relaxed it for up to 12 steps, towards 0.12 eV/Å. Atoms tagged 0 stayed where the potentials put them, and those tagged 2 moved as one body. The undoped stacks' and crystalline oxides' values were calculated beforehand in the DFT code, with the same PAW files. A threshold shift is the vacuum step of a blank, which is the same stack with a layer of HfO₂, less this stack's.", "check_against_measurements": "This method missed its check: for six elements, differences between mean shifts were 0.32 V off, where 0.25 was allowed and predicting no change gives 0.44. That supports a large change's direction, and not its size. The other quantities are unchecked. No measured shift was compared for U.", "limits": "There is no silicon channel, gate metal or fixed charge, and the layer was put at the interface by hand. The potentials have no explicit long-range electrostatics. PET-MAD's energies favour large dipoles more than r²SCAN's do, so it probably exaggerates differences between layers. The slab's free faces can set its gap. The melt's height is fixed by an assumed volume for each oxide, which the added thickness mostly repeats.", "note": "This is one small glass. Its step scatters from glass to glass by 0.6 to 1.2 V, depending on the layer, so only the mean of many is a prediction. A state's shares are as the DFT code divides it among the atoms, and another division would give other shares.", "zero_of_the_shifts": "The blank only adds HfO₂ to HfO₂, which should shift nothing, yet its vacuum step lies 0.26 ± 0.05 V from that of the stack with no layer, for an unknown cause. So the zero of these shifts is unsure by about that much, and those from the blank were mostly more negative than the measured ones.", "threshold_shift_of_all_cells_V": {"mean": -0.366, "standard_error": 0.068, "cells": 126, "mean_from_the_stack_with_no_layer": -0.092}, "r2SCAN": {"vacuum_step_hafnia_less_silica_eV": -0.927, "slab_gap_eV": 1.584, "highest_filled_state_shares": {"O": 0.95, "Si": 0.03, "Hf": 0.0, "U": 0.01, "Mg": 0.02}, "lowest_empty_state_shares": {"O": 0.09, "Si": 0.0, "Hf": 0.0, "U": 0.91, "Mg": 0.0}, "threshold_shift_V": -0.218, "largest_force_left_eV_per_angstrom": 0.151, "dopants": {"Mg": {"effective_coordination_number": 3.87, "oxygen_bond_angstrom": 1.978, "share_of_its_oxygens_on_Si": 0.61, "share_of_its_oxygens_on_Hf": 0.17}, "U": {"effective_coordination_number": 3.8, "oxygen_bond_angstrom": 1.969, "share_of_its_oxygens_on_Si": 0.22, "share_of_its_oxygens_on_Hf": 0.33}}, "Si_O_Si_bridges": 42, "oxygens_on_one_Si": 12, "O_O_bonds": 0}, "structure_from_the_learned_potentials": {"cell_angstrom": [10.5, 10.5, 29.0], "elements": "O O O O O O O O O Si O O Si Si O Si Si Si O O O O O O O Si O O O O O Si O O O O O O O O O O Si Si Si O Si O O O Si O O O Si Si O O Si Si Si O Si O Si Si O O Si O Si Si O Hf O O Hf Hf Hf O O Hf Hf O O O O Hf O O O O Hf Hf Hf Hf Hf O O O O Hf Hf O O O Hf O Hf O O O Hf Hf O O Hf O O Hf O Hf O O O Hf Hf O O O O O O Hf O O O O O O O O O O O U Mg O O U O O O O U Mg O U O O Mg O O Mg O O O O", "tags": "011011101101010001010010001001110010000111001101111111010001000001001111211122121221111211221111112221122222122211212222221212211111221222121111111111111111111111111111", "positions_angstrom": [[2.528, 2.356, 7.677], [2.574, 7.893, 10.949], [9.398, 0.324, 10.42], [9.384, 2.866, 5.404], [2.688, 1.166, 11.901], [10.159, 9.7, 15.88], [9.556, 8.114, 10.192], [5.701, 1.542, 8.062], [4.864, 1.802, 10.533], [2.348, 8.533, 9.526], [9.777, 0.232, 5.674], [0.442, 2.358, 12.49], [1.121, 2.605, 8.451], [9.804, 1.538, 13.279], [4.651, 5.591, 5.134], [5.046, 5.304, 8.289], [5.757, 1.38, 6.45], [10.022, 9.53, 9.627], [10.267, 6.33, 7.49], [8.451, 1.815, 12.432], [6.161, 8.542, 7.792], [0.676, 4.146, 8.294], [6.926, 8.806, 15.805], [8.3, 8.687, 6.122], [2.06, 7.514, 8.275], [2.782, 2.344, 6.058], [7.096, 10.384, 11.522], [6.246, 7.569, 5.349], [6.214, 5.723, 7.257], [7.716, 6.619, 11.37], [1.154, 9.654, 9.566], [9.209, 6.606, 10.864], [2.756, 3.814, 5.371], [6.211, 10.37, 5.975], [7.368, 2.094, 10.024], [10.495, 1.789, 7.61], [9.468, 9.701, 8.129], [2.093, 6.323, 5.965], [4.251, 1.66, 5.836], [3.815, 9.127, 8.959], [1.207, 2.189, 9.98], [4.726, 10.415, 12.536], [6.706, 8.83, 6.295], [8.045, 3.649, 5.991], [0.484, 9.693, 14.507], [0.226, 4.046, 16.55], [3.29, 5.213, 5.953], [4.319, 8.752, 15.221], [9.759, 2.069, 14.806], [4.971, 6.616, 9.286], [4.28, 1.436, 11.98], [5.552, 4.006, 9.173], [6.132, 8.396, 13.214], [5.654, 8.504, 10.652], [1.117, 7.121, 7.004], [8.104, 1.051, 11.041], [1.428, 1.684, 5.41], [7.371, 4.934, 5.162], [9.78, 4.975, 8.256], [1.685, 2.4, 11.495], [6.162, 5.963, 5.652], [6.855, 2.518, 6.014], [9.676, 9.382, 6.558], [8.59, 4.231, 7.431], [10.389, 1.69, 5.978], [5.17, 8.28, 9.069], [3.717, 4.89, 7.483], [0.492, 8.458, 6.312], [5.822, 8.154, 14.821], [9.237, 5.434, 9.673], [5.883, 2.411, 9.42], [5.936, 9.424, 11.985], [3.592, 9.149, 23.866], [1.803, 1.507, 19.675], [9.402, 5.941, 14.645], [5.237, 0.095, 18.298], [1.843, 2.749, 23.435], [1.844, 7.998, 23.433], [10.239, 4.27, 18.544], [7.095, 6.708, 23.802], [4.69, 2.455, 13.165], [3.592, 5.334, 22.335], [5.343, 7.997, 23.434], [7.202, 8.098, 19.205], [2.362, 2.577, 17.845], [0.235, 2.748, 19.852], [2.509, 7.81, 17.876], [0.097, 0.084, 22.334], [0.177, 0.237, 20.198], [0.055, 1.416, 17.277], [0.091, 3.899, 23.859], [5.342, 9.464, 22.046], [3.609, 9.354, 18.675], [5.218, 1.55, 19.717], [5.417, 6.829, 19.64], [6.906, 9.572, 17.637], [3.56, 4.105, 18.668], [5.243, 2.893, 18.203], [0.094, 6.71, 23.802], [3.594, 1.459, 23.808], [1.844, 4.213, 22.044], [4.073, 6.923, 16.563], [0.154, 9.29, 17.787], [8.845, 9.468, 22.042], [1.845, 1.486, 21.854], [8.846, 6.739, 21.847], [8.843, 2.747, 23.428], [0.094, 9.151, 23.859], [9.02, 1.325, 19.655], [7.09, 3.898, 23.855], [5.34, 1.485, 21.848], [7.094, 1.458, 23.799], [8.759, 6.853, 19.717], [1.827, 6.777, 19.666], [5.343, 6.736, 21.85], [2.09, 3.169, 14.614], [5.341, 2.748, 23.429], [8.842, 4.216, 22.04], [8.849, 1.488, 21.846], [0.093, 5.333, 22.333], [1.846, 6.735, 21.85], [7.093, 0.081, 22.333], [8.675, 2.818, 18.393], [3.593, 3.9, 23.861], [0.083, 7.961, 19.384], [7.092, 5.333, 22.333], [3.593, 0.082, 22.339], [2.384, 6.006, 15.941], [4.771, 5.673, 17.985], [3.662, 5.505, 20.218], [7.021, 5.708, 20.243], [3.681, 8.024, 20.121], [1.846, 9.462, 22.042], [8.844, 8.0, 23.43], [7.092, 0.776, 20.143], [3.593, 6.708, 23.805], [0.094, 1.458, 23.805], [5.341, 4.214, 22.039], [4.216, 1.242, 15.752], [7.094, 9.149, 23.858], [7.212, 3.438, 15.839], [0.115, 7.421, 16.784], [8.907, 5.671, 18.213], [2.148, 5.785, 13.47], [1.754, 0.227, 14.826], [0.541, 6.175, 15.295], [5.915, 6.493, 11.286], [0.033, 5.566, 20.251], [4.467, 4.047, 15.408], [5.677, 2.433, 15.943], [10.132, 10.439, 13.316], [8.83, 10.123, 18.299], [10.36, 6.319, 11.902], [5.132, 8.167, 17.856], [1.209, 2.202, 16.006], [1.424, 7.241, 12.299], [4.835, 5.373, 12.39], [3.58, 4.407, 13.465], [1.878, 10.364, 18.231], [2.589, 3.714, 11.702], [8.65, 2.151, 16.503], [3.579, 0.281, 20.205], [7.05, 0.946, 16.586], [3.605, 10.354, 14.453], [5.511, 6.612, 15.186], [0.996, 8.228, 14.053], [3.508, 2.763, 20.135], [1.764, 5.129, 18.498]]}, "structure_after_r2SCAN": {"cell_angstrom": [10.5, 10.5, 29.0], "elements": "O O O O O O O O O Si O O Si Si O Si Si Si O O O O O O O Si O O O O O Si O O O O O O O O O O Si Si Si O Si O O O Si O O O Si Si O O Si Si Si O Si O Si Si O O Si O Si Si O Hf O O Hf Hf Hf O O Hf Hf O O O O Hf O O O O Hf Hf Hf Hf Hf O O O O Hf Hf O O O Hf O Hf O O O Hf Hf O O Hf O O Hf O Hf O O O Hf Hf O O O O O O Hf O O O O O O O O O O O U Mg O O U O O O O U Mg O U O O Mg O O Mg O O O O", "tags": "011011101101010001010010001001110010000111001101111111010001000001001111211122121221111211221111112221122222122211212222221212211111221222121111111111111111111111111111", "positions_angstrom": [[2.528, 2.356, 7.677], [2.621, 8.174, 10.846], [9.452, 0.344, 10.351], [9.384, 2.866, 5.404], [2.777, 1.254, 12.012], [9.848, 9.756, 15.591], [10.007, 8.125, 10.295], [5.701, 1.542, 8.062], [4.937, 1.887, 10.565], [2.382, 8.679, 9.376], [9.777, 0.232, 5.674], [0.442, 2.406, 12.356], [1.121, 2.605, 8.451], [9.718, 1.638, 13.045], [4.651, 5.591, 5.134], [5.046, 5.304, 8.289], [5.757, 1.38, 6.45], [10.142, 9.583, 9.579], [10.267, 6.33, 7.49], [8.403, 1.974, 12.185], [6.161, 8.542, 7.792], [0.676, 4.146, 8.294], [6.707, 8.6, 15.499], [8.3, 8.687, 6.122], [2.06, 7.514, 8.275], [2.782, 2.344, 6.058], [7.146, 10.392, 11.412], [6.246, 7.569, 5.349], [6.214, 5.723, 7.257], [7.808, 6.93, 11.171], [1.235, 9.839, 9.344], [9.326, 6.656, 10.888], [2.756, 3.814, 5.371], [6.211, 10.37, 5.975], [7.42, 2.087, 9.832], [10.495, 1.789, 7.61], [9.468, 9.701, 8.129], [2.093, 6.323, 5.965], [4.251, 1.66, 5.836], [3.817, 9.197, 8.732], [1.325, 2.193, 9.971], [4.822, 10.542, 12.522], [6.706, 8.83, 6.295], [8.045, 3.649, 5.991], [0.234, 9.784, 14.264], [0.064, 4.183, 16.167], [3.29, 5.213, 5.953], [4.11, 8.748, 14.911], [9.619, 2.187, 14.547], [4.932, 6.647, 9.25], [4.374, 1.59, 12.032], [5.574, 4.021, 9.149], [5.983, 8.306, 12.931], [5.586, 8.637, 10.514], [1.117, 7.121, 7.004], [8.118, 1.071, 10.88], [1.428, 1.684, 5.41], [7.371, 4.934, 5.162], [9.78, 4.975, 8.256], [1.774, 2.462, 11.488], [6.162, 5.963, 5.652], [6.855, 2.518, 6.014], [9.676, 9.382, 6.558], [8.59, 4.231, 7.431], [10.389, 1.69, 5.978], [5.116, 8.297, 8.983], [3.717, 4.89, 7.483], [0.492, 8.458, 6.312], [5.564, 8.053, 14.516], [9.376, 5.457, 9.732], [5.901, 2.44, 9.381], [5.911, 9.513, 11.842], [3.423, 9.22, 23.503], [1.631, 1.578, 19.327], [8.916, 6.227, 14.596], [5.091, 0.14, 17.949], [1.674, 2.819, 23.073], [1.674, 8.068, 23.07], [10.078, 4.32, 18.169], [6.925, 6.779, 23.439], [4.812, 2.605, 13.208], [3.423, 5.404, 21.972], [5.174, 8.067, 23.071], [7.032, 8.145, 18.826], [2.173, 2.669, 17.529], [0.059, 2.809, 19.495], [2.309, 7.856, 17.512], [-0.073, 0.154, 21.972], [-0.001, 0.289, 19.808], [-0.014, 1.499, 16.868], [-0.079, 3.97, 23.496], [5.172, 9.534, 21.683], [3.439, 9.424, 18.32], [5.056, 1.594, 19.376], [5.234, 6.888, 19.276], [6.703, 9.56, 17.253], [3.414, 4.156, 18.312], [5.098, 2.93, 17.868], [-0.076, 6.78, 23.439], [3.425, 1.53, 23.445], [1.674, 4.283, 21.681], [3.705, 6.95, 16.262], [-0.037, 9.392, 17.482], [8.676, 9.538, 21.679], [1.676, 1.557, 21.491], [8.677, 6.809, 21.485], [8.674, 2.817, 23.066], [-0.075, 9.221, 23.497], [8.835, 1.384, 19.31], [6.921, 3.968, 23.492], [5.17, 1.555, 21.485], [6.925, 1.528, 23.436], [8.58, 6.893, 19.354], [1.644, 6.823, 19.314], [5.174, 6.806, 21.488], [1.902, 3.456, 14.322], [5.172, 2.818, 23.066], [8.673, 4.286, 21.678], [8.679, 1.558, 21.483], [-0.077, 5.403, 21.971], [1.676, 6.805, 21.488], [6.924, 0.152, 21.97], [8.529, 2.831, 17.988], [3.424, 3.971, 23.499], [-0.109, 8.02, 19.004], [6.923, 5.403, 21.971], [3.424, 0.153, 21.976], [2.097, 6.099, 15.353], [4.564, 5.756, 17.628], [3.494, 5.565, 19.855], [6.84, 5.767, 19.873], [3.488, 8.086, 19.753], [1.677, 9.532, 21.679], [8.675, 8.07, 23.067], [6.92, 0.842, 19.803], [3.424, 6.778, 23.443], [-0.076, 1.529, 23.443], [5.171, 4.285, 21.676], [3.879, 1.23, 15.494], [6.924, 9.219, 23.496], [6.952, 3.359, 15.472], [-0.007, 7.501, 16.393], [8.749, 5.715, 17.85], [2.625, 6.201, 12.894], [1.496, 0.311, 14.586], [0.158, 6.269, 14.877], [6.006, 6.695, 11.316], [-0.126, 5.622, 19.874], [4.177, 4.047, 15.404], [5.414, 2.372, 15.648], [9.921, 10.522, 13.052], [8.625, 10.219, 17.943], [10.324, 6.291, 12.107], [4.919, 8.209, 17.489], [1.126, 2.374, 15.652], [1.34, 7.492, 12.04], [5.125, 5.245, 12.171], [3.718, 4.733, 13.362], [1.712, 10.414, 17.881], [2.683, 3.764, 11.7], [8.447, 2.075, 16.147], [3.411, 0.342, 19.837], [6.85, 0.85, 16.103], [3.322, 10.343, 14.163], [5.076, 6.511, 14.722], [0.797, 8.343, 13.79], [3.347, 2.827, 19.786], [1.622, 5.206, 18.111]]}, "run_times": ["melt and quench of 2 cells with the learned potential PET-MAD, 64 runs (168 atoms): 2,465 to 4,937 s each on 4 vCPUs (AMD EPYC, Intel Xeon).", "r²SCAN relaxation, 128 runs (168 atoms): 427 to 2,432 s each on 16 vCPUs (AMD EPYC, Intel Xeon).", "HSE06 single point, 4 runs (168 atoms): 837 to 1,033 s each on 16 vCPUs (AMD EPYC)."]}